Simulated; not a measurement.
{"formula": "In2Si2O7", "space_group": "C2/m", "property": "point defect", "of": {"defect": "interstitial Si"}, "method": {"name": "DD-RSH-CAM supercell at one k-point, with the atoms held where r²SCAN left them after a search in PBEsol, and corrected for its size", "program": "VASP 6.6.1, with our DFT code for the band gap and the permittivities, and pydefect 0.10.1 for the correction", "known_error": "This sort of defect wasn't checked systematically, but donors' levels deeper than 0.1 eV were 0.4 eV from measured ones on average, and anion vacancies' 0.2 eV."}, "notes": ["Charges from +4 to 0 were calculated, in a supercell of 88 atoms whose images lie 10.3 Å apart. There, at one mean-value k-point, away from Γ, VASP relaxed 19 defect structures with PBEsol, and then, with r²SCAN, the best at each charge that the defect held. A relaxation stops, often at its first step in the second functional, once it is predicted to gain under 4 meV more in the first or 8 meV in the second, and that gain is counted. One that runs out of steps may have up to 50 meV left. The size correction (after Kumagai and Oba) uses a static permittivity of 7.6 to 10.3 by axis.", "Only its likeliest places were calculated, so a lower one may have been missed. Only the nearest neighbours are listed, so longer bonds may be left out.", "In our tests on nine oxides of Zn, Cd or main-group metals, DD-RSH-CAM's gap was always wider than the measured one, by 0.7 eV on average. So this gap may be too wide, and levels may lie nearer one edge or both than is given.", "The remaining notes are on the crystal's structure and ground state.", "The gap in r²SCAN is typically 20 to 30% too narrow, by our tests."], "caution": "Some of these results are doubtful; see the notes after them.", "structure": {"cell": {"a": 6.65, "b": 8.634, "c": 4.711, "beta": 102.82}, "sites": [["In", "4g", 0, 0.3078, 0], ["Si", "4i", 0.2201, 0, 0.4101], ["O", "2c", 0, 0, 0.5], ["O", "4i", 0.3897, 0, 0.7171], ["O", "8j", 0.2348, 0.1557, 0.2186]], "relaxed_in": "r²SCAN", "starting_structure": "a measured one from the Crystallography Open Database"}, "values": {"host_band_gap_eV": 6.52, "stable_charges": [4, 2, 0], "further_charges_may_be_stable": true, "transition_levels": [{"charges": "+4/+2", "above_valence_band_eV": 3.88, "below_conduction_band_eV": 2.65}, {"charges": "+2/0", "above_valence_band_eV": 5.19, "below_conduction_band_eV": 1.34}]}, "ground_state": {"method": "r²SCAN", "program": "our DFT code", "energy_above_hull_meV_per_atom": 0, "magnetic_order": "none"}, "notes_on_the_results": {"notes": ["VASP then ran DD-RSH-CAM on five of the defect's structures and on the perfect cell, with the atoms held. Those are the states that were stable in r²SCAN or might become so, and the hybrid hasn't tested any other charge. The valence-band top is the perfect cell's highest level, moved by r²SCAN's step from its k-point to the true top, and the gap of 6.5 eV is DD-RSH-CAM's by our DFT code. DD-RSH-CAM's share of exact exchange falls from 100% at short range to 31% at long range, which is the inverse of the crystal's electronic permittivity, and is half way between at 0.3 Å.", "As the Fermi level rises through the gap, the defect's charge goes from +4 to +2, then 0. (+4/+2) lies 3.88 eV above the valence-band top and 2.65 eV below the conduction-band bottom. It takes more than one electron at once (negative U), and there the charge +3 lies 0.57 eV higher. (+2/0) lies 5.19 eV above the valence-band top and 1.34 eV below the conduction-band bottom. It takes more than one electron at once (negative U), and there the charge +1 lies 0.22 eV higher. No negative state was found to be stable in the gap.", "Counting from the valence-band top, the study from r²SCAN's energies, in HSE06's gap of 4.7 eV, has (+4/+2) at 2.70 eV; (+2/0) at 3.90 eV. That puts (+4/+2) 2.02 eV and (+2/0) 0.82 eV below HSE06's conduction-band bottom.", "At a charge of +2, it has 3 O at 1.72 to 1.76 Å, and 2 O atoms have moved 0.7 to 0.8 Å off their sites. At a charge of 0, it has 2 O at 1.79 Å. At a charge of +4, it has 5 O at 1.68 to 1.87 Å, and one In atom has moved 1.4 Å away from it.", "At a charge of +2, DD-RSH-CAM leaves a force of 1.0 eV/Å, net of any in the perfect cell, on an atom, so that state might gain up to some tenths of an eV by relaxing.", "No run was made at a negative charge, since the search stops where PBEsol shows no level of the defect's own for more electrons, so such a state isn't ruled out."]}, "run_times": {"this_property": ["Our DFT code, r²SCAN DFPT permittivity and Born charges with their ground state (11 atoms, 80 k-points, further k-points of its own for the field's response): 10 s on 16 vCPUs (Intel Xeon).", "Our DFT code, RPA@r²SCAN dielectric matrix at one q-point with its ground state (11 atoms, 5 k-points, 1,184 empty bands, 150 eV screening cutoff): 10 s on 16 vCPUs (AMD EPYC).", "Our DFT code, DD-RSH-CAM single point (11 atoms, 48 k-points): 20 s on 16 vCPUs (Intel Xeon).", "Our DFT code, DD-RSH-CAM's screened stand-in single point with band energies (11 atoms, 48 k-points, bands at 3 k-points): 42 s on 16 vCPUs (AMD EPYC).", "Our DFT code, r²SCAN single point (11 atoms, 80 k-points): 7 s on 4 vCPUs (AMD EPYC).", "Our DFT code, HSE06 single point with band energies (11 atoms, 48 k-points, bands at 3 k-points): 27 s on 16 vCPUs (AMD EPYC).", "Our DFT code, r²SCAN single point with band energies (11 atoms, 144 k-points, bands at 4 k-points): 11 s on 4 vCPUs (AMD EPYC).", "Our DFT code, r²SCAN DFPT Γ-point phonons, permittivity and Born charges with their ground state (11 atoms, 80 k-points, further k-points of its own for the field's response): 21 s on 16 vCPUs (AMD EPYC).", "pydefect, finite-size charge corrections, 22 runs: 2 to 3 s each on 4 vCPUs, summing to 52 s.", "Its runs, timed or not, include those on the perfect crystal, and the semilocal search for the defect's structures."]}}